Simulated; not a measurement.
{"material": "CoAl(110) on LaAlO₃(11−20) (rhombohedral perovskite structure)", "family": "metal films on oxides and halides", "design": {"metal": "CoAl(110)", "substrate": "LaAlO3(11-20)"}, "interface": "CoAl(110) on LaAlO₃(11−20) (rhombohedral perovskite structure)", "metal_structure": "caesium chloride", "model": "A clean film on a clean face, at 0 K. It is strained to a common cell with at least six of its atoms to a layer, and never to a smaller one or a multiple of that, even where the two lattices match, so it usually meets the face at many different sites. The work of adhesion is the work to part them, or twice the metal's surface energy if that is less. The contact angle follows from it by the Young–Dupré equation.", "method": "r²SCAN+rVV10 with PAW at 450 eV, in the DFT code. The learned potential PET-MAD searched for the face's reconstruction and the film's placing, and DFT relaxed the lowest that it found, with the ceramic's lower half held and the film's outer layers rigid. There is no dipole correction. Each material's crystal and surface energy, and an insulator's band edges, were calculated once beforehand, and aren't among this design's timed runs.", "check_against_measurements": {"summary": "The work of adhesion was compared with published wetting, mostly read at second hand (Harding 1970, Ogino 1973, Li 1992, Gladkikh 2015, and others). Nearly all is of liquid drops, whose works were divided by 0.78, the median ratio of the liquids' measured tensions to the calculated surface energies. On 46 pairs, changes were 0.73 J/m² off, against 0.84 for predicting none, but changes of substrate alone were no better than predicting none, and Fe, Co and Ni on silica came out about 1 J/m² too low. So the least change is supported only for a change of metal. A single contact angle, fitted to all pairs, does better, at 0.60. Pairs that reacted in the laboratory were left out, though some are allowed here, such as Ti on MgO. The angle was not scored, and the height and the barrier are unchecked. Three pairs that were found later, on Y₂O₃ and BaTiO₃, were missed by 0.4 to 0.6 J/m², and leave those figures nearly as they are. Only 16 of the listed crystals were compared, so the rest are unchecked, as are films of Sb, Bi and compounds.", "properties": {"work of adhesion": {"bar": "missed, with an error in a change of 0.73 J/m² where at most 0.45 was allowed, and 73% of signs right where 80% were needed", "least_change_taken_as_resolved": "0.8 J/m²"}}, "failed": {"a work of adhesion's change between two substrates": "an error in a change of 0.68 J/m², against a bar of 0.45 and 0.60 for predicting no change"}}, "known_limit": "The work to part is the strained film's, while the metal's surface energy is the unstrained one. The contact angle, the cap on the work of adhesion and any interface energy therefore mix the two, and may be biased where the strain changes the film's area by over 5%, as it does in this cell. The size of that bias wasn't calculated.", "warnings": ["The film is perfectly ordered, and none of its elements is let gather at a face. Its contact angle is only formal."], "work_of_adhesion_J_per_m2": 1.41, "work_to_part_J_per_m2": 1.41, "work_to_part_before_sides_relax_J_per_m2": 1.7, "work_to_part_by_PET_MAD_J_per_m2": 1.08, "given_back_as_sides_relax_J_per_m2": {"film": 0.15, "ceramic": 0.14}, "contact_angle_degrees": 118, "metal_surface_energy_J_per_m2": 2.67, "ceramic_surface_energy_mean_of_both_faces_J_per_m2": 1.86, "first_layer_above_highest_ceramic_atom_angstrom": 2.27, "first_layer_to_nearest_ceramic_atom": {"Al–O": {"least_angstrom": 1.83, "mean_angstrom": 2.62, "film_atoms": 4, "film_atoms_near_the_least": 2, "near_means_within_angstrom": 0.35}, "Al–La": {"least_angstrom": 3.53, "mean_angstrom": 3.71, "film_atoms": 4, "film_atoms_near_the_least": 2, "near_means_within_angstrom": 0.35}, "Al–Al": {"least_angstrom": 3.26, "mean_angstrom": 3.51, "film_atoms": 4, "film_atoms_near_the_least": 2, "near_means_within_angstrom": 0.35}, "Co–O": {"least_angstrom": 3.33, "mean_angstrom": 3.39, "film_atoms": 4, "film_atoms_near_the_least": 4, "near_means_within_angstrom": 0.35}, "Co–La": {"least_angstrom": 3.33, "mean_angstrom": 3.83, "film_atoms": 4, "film_atoms_near_the_least": 2, "near_means_within_angstrom": 0.35}, "Co–Al": {"least_angstrom": 4.1, "mean_angstrom": 4.48, "film_atoms": 4, "film_atoms_near_the_least": 2, "near_means_within_angstrom": 0.35}}, "in_the_top_angstrom_of_a_cell_of_the_bare_face": "3 O and 2 La", "area_angstrom2": 40.4, "film_principal_strains": [-0.0501, -0.0527], "angle_as_laid_between_film_shortest_in_plane_bond_and_face_shortest_repeat_degrees": 54.7, "k_mesh": [5, 4, 1], "electron_barrier_with_HSE06_edges_eV": 1.57, "ceramic_HSE06_gap_on_its_mesh_eV": 5.29, "barrier_range_over_the_middle_atoms_eV": 0.34, "barrier_definition": "The bulk's HSE06 conduction edge, lined up on the electrostatic potential at the slab's middle atoms, less the slab's r²SCAN+rVV10 Fermi level. The range is the span of those atoms' line-ups. That span is between single sites of a thin, relaxed slab, and isn't the mean's error. In 173 test designs the innermost atoms alone moved the mean by at most about 0.25 eV.", "bulk_HSE06_and_r2SCAN_edges_seconds_on_16_CPUs": 36, "crystals": ["LaAlO₃ is indexed in R-3c, with a = 5.353 Å, c = 13.077 Å, as DFT relaxed it. It started from the Crystallography Open Database's entry 1521190, which PET-MAD relaxed first.", "CoAl is indexed in Pm-3m, with a = 2.818 Å, as DFT relaxed it. It started from the Materials Project's entry mp-284, which PET-MAD relaxed first."], "structure_relaxed_by_PET_MAD": {"cell_angstrom": [[-0.014, 5.344, 0.0], [-7.564, 0.0, 0.0], [0.0, 0.0, 29.595]], "elements": ["O", "O", "O", "La", "La", "Al", "Al", "O", "O", "O", "O", "O", "O", "La", "La", "Al", "Al", "O", "O", "O", "O", "O", "O", "La", "La", "Al", "Al", "O", "O", "O", "O", "O", "O", "La", "La", "Al", "Al", "O", "O", "O", "Al", "Al", "Al", "Al", "Co", "Co", "Co", "Co", "Al", "Al", "Al", "Al", "Co", "Co", "Co", "Co", "Al", "Al", "Al", "Al", "Co", "Co", "Co", "Co", "Al", "Al", "Al", "Al", "Co", "Co", "Co", "Co"], "positions_angstrom": [[-3.806, 1.671, 5.5], [-7.553, 3.668, 5.5], [-1.905, 5.341, 6.412], [-1.898, 2.67, 6.418], [-5.68, 2.669, 6.457], [-0.032, 5.124, 6.594], [-3.764, 0.216, 6.594], [-5.687, 5.342, 6.539], [-3.74, 3.911, 7.615], [-0.057, 1.429, 7.616], [-0.078, 4.144, 8.091], [-3.719, 1.197, 8.091], [-5.68, 2.671, 9.063], [-5.687, 5.342, 9.209], [-1.904, 5.342, 9.22], [-3.802, 2.677, 9.187], [-7.558, 2.665, 9.187], [-1.898, 2.671, 9.292], [-7.461, 1.261, 10.464], [-3.898, 4.082, 10.464], [-7.468, 3.933, 10.614], [-3.891, 1.41, 10.614], [-1.906, 5.344, 11.782], [-1.901, 2.671, 11.823], [-5.682, 2.671, 11.824], [-7.572, 5.357, 11.897], [-3.79, -0.015, 11.896], [-5.688, 5.341, 12.03], [-3.724, 3.852, 12.998], [-0.071, 1.491, 12.998], [-3.734, 1.15, 13.515], [-0.069, 4.194, 13.518], [-5.681, 2.672, 14.424], [-5.688, 5.344, 14.644], [-1.908, 5.354, 14.775], [-3.773, 2.78, 14.426], [-0.023, 2.564, 14.427], [-1.9, 2.662, 14.566], [-7.53, 1.195, 15.615], [-3.828, 4.147, 15.614], [-3.809, 6.665, 17.942], [-7.576, 6.645, 17.427], [-3.809, 4.017, 17.424], [-7.58, 3.995, 17.944], [-5.694, 5.327, 18.157], [-1.912, 5.331, 18.136], [-5.699, 8.003, 18.158], [-1.92, 7.998, 18.128], [-5.691, 6.663, 20.078], [-1.918, 6.664, 20.067], [-5.693, 3.992, 20.08], [-1.902, 3.991, 20.065], [-3.8, 5.313, 20.088], [-7.584, 5.342, 20.091], [-3.808, 8.013, 20.086], [-7.59, 7.985, 20.085], [-3.805, 6.663, 22.102], [-7.587, 6.663, 22.102], [-3.798, 3.992, 22.102], [-7.58, 3.992, 22.102], [-5.693, 5.328, 22.102], [-1.911, 5.328, 22.102], [-5.7, 7.999, 22.102], [-1.918, 7.999, 22.102], [-5.696, 6.663, 24.095], [-1.914, 6.663, 24.095], [-5.689, 3.992, 24.095], [-1.907, 3.992, 24.095], [-3.802, 5.328, 24.095], [-7.584, 5.328, 24.095], [-3.809, 7.999, 24.095], [-7.59, 7.999, 24.095]]}, "structure_relaxed_by_DFT": {"cell_angstrom": [[-0.014, 5.344, 0.0], [-7.564, 0.0, 0.0], [0.0, 0.0, 29.595]], "elements": ["O", "O", "O", "La", "La", "Al", "Al", "O", "O", "O", "O", "O", "O", "La", "La", "Al", "Al", "O", "O", "O", "O", "O", "O", "La", "La", "Al", "Al", "O", "O", "O", "O", "O", "O", "La", "La", "Al", "Al", "O", "O", "O", "Al", "Al", "Al", "Al", "Co", "Co", "Co", "Co", "Al", "Al", "Al", "Al", "Co", "Co", "Co", "Co", "Al", "Al", "Al", "Al", "Co", "Co", "Co", "Co", "Al", "Al", "Al", "Al", "Co", "Co", "Co", "Co"], "positions_angstrom": [[-3.806, 1.671, 5.5], [-7.553, 3.668, 5.5], [-1.905, 5.341, 6.412], [-1.898, 2.67, 6.418], [-5.68, 2.669, 6.457], [-0.032, 5.124, 6.594], [-3.764, 0.216, 6.594], [-5.687, 5.342, 6.539], [-3.74, 3.911, 7.615], [-0.057, 1.429, 7.616], [-0.078, 4.144, 8.091], [-3.719, 1.197, 8.091], [-5.68, 2.671, 9.063], [-5.687, 5.342, 9.209], [-1.904, 5.342, 9.22], [-3.802, 2.677, 9.187], [-7.558, 2.665, 9.187], [-1.898, 2.671, 9.292], [-7.461, 1.261, 10.464], [-3.898, 4.082, 10.464], [-7.468, 3.933, 10.614], [-3.891, 1.41, 10.614], [-1.904, 5.343, 11.773], [-1.898, 2.671, 11.841], [-5.68, 2.671, 11.84], [-7.566, 5.355, 11.898], [-3.793, -0.012, 11.898], [-5.686, 5.343, 12.018], [-3.727, 3.848, 12.987], [-0.069, 1.494, 12.987], [-3.733, 1.153, 13.505], [-0.062, 4.188, 13.505], [-5.679, 2.67, 14.415], [-5.686, 5.342, 14.67], [-1.905, 5.342, 14.757], [-3.772, 2.784, 14.416], [-0.023, 2.556, 14.417], [-1.897, 2.67, 14.542], [-7.536, 1.19, 15.601], [-3.823, 4.148, 15.601], [-3.809, 6.668, 17.884], [-7.577, 6.65, 17.43], [-3.798, 4.023, 17.429], [-7.583, 4.005, 17.883], [-5.692, 5.331, 18.097], [-1.91, 5.341, 18.085], [-5.698, 8.013, 18.074], [-1.917, 8.003, 18.065], [-5.69, 6.673, 20.018], [-1.923, 6.673, 20.016], [-5.698, 3.998, 20.022], [-1.901, 3.998, 20.012], [-3.802, 5.321, 20.023], [-7.585, 5.35, 20.023], [-3.809, 8.024, 20.008], [-7.592, 7.99, 20.007], [-3.806, 6.671, 22.051], [-7.588, 6.671, 22.051], [-3.799, 4.0, 22.051], [-7.581, 4.0, 22.051], [-5.694, 5.335, 22.051], [-1.912, 5.335, 22.051], [-5.701, 8.007, 22.051], [-1.919, 8.007, 22.051], [-5.697, 6.671, 24.043], [-1.915, 6.671, 24.043], [-5.69, 4.0, 24.043], [-1.908, 4.0, 24.043], [-3.803, 5.335, 24.043], [-7.585, 5.335, 24.043], [-3.81, 8.007, 24.043], [-7.592, 8.007, 24.043]]}, "run_times": ["search of a film's placings with PET-MAD (72 atoms): 83 s on 16 vCPUs (AMD EPYC).", "r²SCAN+rVV10 relaxation of a slab, 5 runs (32 to 72 atoms): 34 to 296 s each on 16 vCPUs (AMD EPYC, Intel Xeon).", "r²SCAN+rVV10 levels of a slab (72 atoms): 59 s on 16 vCPUs (Intel Xeon)."]}